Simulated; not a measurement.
{"formula": "BaFeF6", "space_group": "R-3m", "property": "orbital make-up of the electronic states", "method": {"name": "r²SCAN+U (U = 2.5 eV on Fe), with Löwdin's projections of the states", "program": "our DFT code", "known_error": "In our tests on eleven compounds of Cr to Ni, VASP's U, which acts on other orbitals than our DFT code's, gave the d states 1 to 9 points more of the valence edge, in one made the lowest empty state another band's, and moved the d states' centre up by up to 0.4 eV and the anion's p down by up to 0.6 in the five where those were compared, while another choice of orbitals often changes a share by 10 to 60% of itself."}, "notes": ["Our DFT code projects the states on free atoms' orbitals, made orthogonal by Löwdin's method, and our own script averages over energy, so counts and shares are approximate.", "A shell's centre is the mean energy of the middle 80% of its filled states, over all its element's atoms, and its marks are the means around their 10% and 90% points. Its count includes its share of the bonds, so a formally empty shell has one too.", "What a shell has below the lowest energy that is counted, as in the 2s bands of N, O and F, is left out, so its count can be short.", "Energies are from the Fermi level, and states are counted down to −12 eV, or −17 for Ba 5p. A shell may have gaps between its marks, so its centre is a mean and needn't be a level. Weight in a distant band can pull a mark far out, and the centre too.", "The U lowers the filled states of the shell that it acts on and raises the empty ones, so these figures depend on its size.", "Densities of states are of both spins, and are converged to about 5%, except beside narrow peaks and in dips. Those at the Fermi level are averaged over about 0.1 eV, so beside a steep edge they take in its tail.", "The rest of the states lies in shells that aren't named, such as most elements' outer s, or in no orbital, as between the atoms. Most metals' empty p shells aren't projected on, so their neighbours' counts and shares take in part of that weight.", "The empty d shell of Ba is projected on for the shares, and not for the counts.", "The d shell of Ba is wide enough to take in part of the neighbours' states, so its weight at the Fermi level can be too high.", "These states are calculated without spin–orbit coupling, which would split Ba 5p.", "The remaining notes are on the crystal's structure and ground state.", "r²SCAN+U can choose the wrong magnetic order, or give one to a crystal that really has none."], "caution": "The crystal's structure or ground state is in some doubt; see the notes after the results.", "values": {"filled_shells": {"Ba 5p": {"electrons_per_atom": 6.0, "centre_eV": -9.5, "lower_mark_eV": -9.6, "upper_mark_eV": -8.2}, "Fe 3d": {"electrons_per_atom": 5.4, "centre_eV": -6.0, "lower_mark_eV": -6.9, "upper_mark_eV": -2.1}, "F 2p": {"electrons_per_atom": 5.6, "centre_eV": -2.77, "lower_mark_eV": -4.8, "upper_mark_eV": -1.6}}, "states_at_the_fermi_level_per_eV_per_atom": 0.52, "mean_states_per_eV_per_atom_in_ranges_from_the_fermi_level": {"−1.5 to 0 eV": 0.19, "−0.3 to 0 eV": 0.42, "0 to 0.3 eV": 0.42, "0 to 1.5 eV": 0.084}, "shares_at_the_fermi_level_percent": {"F 2p": 66, "Fe 3d": 30, "Ba 5d": 1, "the rest": 3}, "states_at_the_fermi_level_per_eV_per_atom_of_its_element": {"Ba 5d": 0.036, "Fe 3d": 1.27, "F 2p": 0.46}}, "structure": {"cell": {"a": 7.398, "c": 7.068}, "sites": [["Ba", "3a", 0, 0, 0], ["Fe", "3b", 0, 0, 0.5], ["F", "18h", 0.1151, 0.8849, 0.6582]], "relaxed_in": "r²SCAN+U (U = 2.5 eV on Fe)", "starting_structure": "a calculated one, made by putting other elements into a structure from the Materials Project or the Crystallography Open Database and relaxing it with the learned potential PET-OMat"}, "ground_state": {"method": "r²SCAN+U", "program": "our DFT code", "energy_above_hull_meV_per_atom": 15, "magnetic_order": "ferromagnetic", "kind_of_order_is_decided_in_this_method": false}, "notes_on_the_results": {"notes": ["Within 1.5 eV of the Fermi level the density of states, per eV and atom and averaged over about 0.1 eV, is highest (1.08) at the lower end of that range. Within 1.5 eV of the Fermi level it is lowest (0.000) at +1.40 eV.", "The remaining notes are on the crystal's structure and ground state.", "The crystal lies 15 meV per atom above another structure of this formula, one built by analogy with a form of BaNiF₆, in space group C2/m, which starts out like this one and relaxes to a lower minimum.", "The Fe ions lie on a symmetry axis and, by a rough count from the net moment, may have their d level partly filled. Uniform strains that split it led to no clearly lower state, but no run started from a Jahn–Teller distortion that alternates from ion to ion. So r²SCAN+U could have missed a gap that needs such a distortion, or an order of the orbitals or charges.", "The electrons with a U may settle in several states, and this is the lowest that a search found in this cell.", "The crystal comes out as a metal with its U, which suits insulators: a U favours moments, and an order of charges or orbitals that would open a gap can be missed."]}, "run_times": {"this_property": ["Our DFT code, r²SCAN+U single point with density of states, 2 runs (8 atoms, 8×8×8 k-mesh, 14×14×14 k-mesh for the density of states, spin-polarised): 21 to 27 s each on 16 vCPUs (AMD EPYC).", "Of these, the runs added for the analysis of the shells (methods run: r²SCAN+U) used 5.6 vCPU-minutes.", "Of these, the runs added for the analysis of the Fermi level (methods run: r²SCAN+U) used 7.2 vCPU-minutes.", "A calculation may also rest on runs that weren't added for it."]}}